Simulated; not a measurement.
{"compound": "Co2(C11H28Si4)(CO)6", "formula": "C17H28Co2O6Si4", "g_per_mol": 558.6, "ligands_with_charges_guessed_from_their_bond_lengths": {"C11H28Si4": "C#C[Si]([Si](C)(C)C)([Si](C)(C)C)[Si](C)(C)C, bound by 2 C to 2 metal atoms", "CO": "[C-]#[O+], bound by 1 C"}, "crystal": "The start is a measured structure (at 100 K, Zirngast et al., 2006, doi:10.1021/om0604831; COD 4074230). As it's used here, it's in Pbca and is made of molecules, with 8 C17H28Co2O6Si4 in a primitive cell.", "method": "Plane-wave PAW DFT in VASP 6.6.1, at 520 eV, without spin–orbit coupling. rev-vdW-DF2 relaxed the crystal, with its cell and in its starting symmetry unless a mode at Γ proved clearly unstable, and the free molecule. r²SCAN-D4, r²SCAN+rVV10 and, in all but the dearest crystals, PBE0-D4 are single points on those structures. The compound is taken to stay this crystal and to evaporate whole: melting, other crystal forms, the loss of a ligand and decomposition weren't calculated, so a value doesn't show that it can be sublimed. Each molecule is in a cube that keeps it over 9 Å from its images, with a dipole correction. The crystal's k-mesh is 2×1×1 for its energies, in a primitive cell of 12.6×14.3×29.4 Å, and repeats over at least 10.5 Å for its relaxation. This crystal has no PBE0-D4, as it would probably have taken over 10 hours on the one machine of 32 CPUs that a run has. No larger or smaller molecule was tried in the vapour. Its vibrations weren't calculated, so it has no vapour pressure, and the crystal's stability is untested.", "known_errors": ["In a check against measurements, rev-vdW-DF2 met our marks for enthalpies and temperatures, but missed our mark for changes between like compounds. They're mostly halides, carbonyls, cyclopentadienyls and β-diketonates, with no amide or alkoxide. Some vibrations, single points and gases' shapes were redone after its first scores.", "On 69 measured crystals the enthalpy's mean error was 13% in rev-vdW-DF2, 13% in r²SCAN-D4, 19% in r²SCAN+rVV10 and 11% in PBE0-D4, with biases of +8%, +3%, +17% and +3%. Part of that is the measurements', as two of one compound differ by 13% on average, in the 39 that have several. In rev-vdW-DF2 the change between 92 like pairs was off by 14 kJ/mol (81% of its mean size), with the right sign in 40 of the 53 changes of 10 kJ/mol or more.", "On 29, the kelvins at which a measured pressure is reached were off by 8%, 12%, 8% and 12%, in that order of methods, and the pressures by a mean 1.0, 1.6, 1.0 and 1.7 powers of ten. For the 16 metal-organics, hypothetical packings included, log10 of the calculated pressure over the measured one averaged +1.2, +1.9, +0.1 and +2.4, and 9 M(acac)3's entropies of sublimation were 12 to 20% too high, which r²SCAN+rVV10's high enthalpies offset.", "Hypothetical packings were off by 24% in 25 enthalpies and 15% in 6 temperatures, in rev-vdW-DF2. The worst temperature, ZrBr4's, was off by -44%.", "A second DFT program, our DFT code, repeated 44 early crystals' static energies on the same structures. It differed by a mean 1.5% in r²SCAN+rVV10, but was always lower in rev-vdW-DF2: by 4 to 7% for compounds with carbon, and by up to 18% for halides.", "In small crystals, 680 eV (six tested) or finer grids (five) moved the static energies by 0.6% at most. Another 3 Å on the least vacuum and the mesh's least repeat (eleven) moved them by up to 0.3%, or 2% in SbI3. A larger cell for the vibrations moved six crystals' entropies by up to 1.6%, and their lowest optical modes by up to 7%, but in 39 whose first cell had forces of over 0.04 eV/Å it moved the entropy by up to 6%, and in 17 of those a low mode by 10 to 58%. ", "For a random 30 early molecules of over 35 atoms, a longer search of the gas's shapes, from another seed, gained at most 0.6 kJ/mol (0.3% of the static energy). "], "spin": {"net_unpaired_electrons": "0", "about": "The lowest that was found in r²SCAN, for the molecule in its starting shape. It's held in both phases, with the crystal's molecules parallel. The others may differ in a metal's own spin, and so needn't be a ladder of couplings.", "others_in_kJ_per_mol_above_it": {"2": 143, "4": 437, "6": 757, "8": 1113, "10": 1469}}, "sublimation": [{"change": "Co2(C11H28Si4)(CO)6, crystal → Co2(C11H28Si4)(CO)6, gas", "static_energy_kJ_per_mol": {"rev-vdW-DF2": 124.2, "r²SCAN-D4": 112.8, "r²SCAN+rVV10": 130.6, "range": "17.8 kJ/mol, 15% of their mean size"}, "enthalpy_at_298_K_kJ_per_mol_guessed_as_2RT_less": {"rev-vdW-DF2": 119.2, "r²SCAN-D4": 107.8, "r²SCAN+rVV10": 125.6, "range": "17.8 kJ/mol, 15% of their mean size"}}], "parts_of_the_first_static_energy_kJ_per_mol": {"parting_the_rigid_molecules_in_rev-vdW-DF2": 129.9, "their_relaxing_in_the_gas_in_rev-vdW-DF2": -5.7, "the_D4_term_of_r²SCAN-D4": 82.6}, "in_rev-vdW-DF2": {"mean_bonds_Å": {"measured": {"Co–C": 1.881, "Co to Co (bridged, and perhaps no bond)": 2.469}, "relaxed_crystal": {"Co–C": 1.863, "Co to Co (bridged, and perhaps no bond)": 2.457}, "gas": {"Co–C": 1.862, "Co to Co (bridged, and perhaps no bond)": 2.45}}, "crystal": {"density_g_per_cm3": 1.408, "short_contacts_between_molecules_Å": {"H···H": 2.22, "C···H": 2.81, "O···C": 3.17, "Co···O": 4.09}, "space_group": "Pbca", "hall_symbol": "-P 2ac 2ab", "cell_Å_and_degrees": [12.58, 14.252, 29.398, 90.0, 90.0, 90.0], "fractional_sites": "Co 0.5799 0.1342 0.4215; Co 0.5040 0.2497 0.4743; Si 0.2546 0.3484 0.3636; Si 0.4666 0.2317 0.2904; Si 0.5314 0.4605 0.3596; Si 0.4397 0.3157 0.3591; O 0.5478 0.9866 0.3540; O 0.6306 0.0075 0.4973; O 0.7787 0.2225 0.3889; O 0.7053 0.3539 0.4829; O 0.4747 0.1465 0.5604; O 0.3424 0.3887 0.4968; C 0.5604 0.0465 0.3802; C 0.6132 0.0574 0.4672; C 0.7002 0.1893 0.4019; C 0.6249 0.3147 0.4790; C 0.4891 0.1847 0.5262; C 0.4078 0.3350 0.4869; C 0.2235 0.4559 0.3987; C 0.2007 0.3733 0.3049; C 0.1833 0.2425 0.3874; C 0.4352 0.3089 0.2398; C 0.3723 0.1283 0.2898; C 0.6093 0.1913 0.2847; C 0.6763 0.4507 0.3436; C 0.5191 0.5235 0.4159; C 0.4627 0.5357 0.3154; C 0.4305 0.1644 0.4329; C 0.4713 0.2337 0.4072; H 0.2516 0.5197 0.3812; H 0.2584 0.4547 0.4329; H 0.1366 0.4613 0.4026; H 0.1177 0.3969 0.3084; H 0.2011 0.3105 0.2831; H 0.2454 0.4293 0.2875; H 0.2002 0.2324 0.4239; H 0.2073 0.1781 0.3694; H 0.0966 0.2508 0.3834; H 0.4841 0.3729 0.2394; H 0.3512 0.3303 0.2391; H 0.4518 0.2703 0.2080; H 0.2893 0.1531 0.2892; H 0.3822 0.0830 0.3198; H 0.3845 0.0847 0.2592; H 0.6223 0.1634 0.2502; H 0.6298 0.1352 0.3089; H 0.6653 0.2496 0.2903; H 0.6866 0.4173 0.3100; H 0.7226 0.4099 0.3685; H 0.7113 0.5217 0.3415; H 0.5630 0.4880 0.4432; H 0.5525 0.5948 0.4122; H 0.4355 0.5307 0.4265; H 0.3777 0.5456 0.3232; H 0.4685 0.5062 0.2809; H 0.5003 0.6058 0.3150; H 0.3615 0.1196 0.4377"}, "gas": {"Co2(C11H28Si4)(CO)6": {"search": "The learned potential OrbMol-v2 relaxed 40 shaken starts, with any groups turned, and no other isomer tried. DFT relaxed the shape that it has in the crystal's start, and the potential's lowest. They ended within 0.3 kJ/mol.", "ligand_atoms_at_bonding_distance": "Co has 5 C (×2)", "dipole_D": 3.72, "structure_Å": "Co -1.012 -0.700 -1.803; Co -1.145 -1.800 0.382; Si -0.069 2.257 2.593; Si 1.271 2.884 -0.941; Si 2.847 0.077 1.290; Si 0.851 1.185 0.668; O -1.860 1.563 -3.437; O -2.801 -2.660 -3.076; O 1.673 -1.352 -2.859; O 1.102 -3.601 -0.234; O -3.671 -3.318 0.168; O -1.032 -1.773 3.297; C -1.493 0.677 -2.784; C -2.105 -1.885 -2.569; C 0.628 -1.107 -2.425; C 0.223 -2.890 0.022; C -2.669 -2.741 0.222; C -1.061 -1.763 2.138; C 0.297 1.347 4.207; C 0.657 3.993 2.788; C -1.941 2.401 2.388; C 2.691 3.983 -0.351; C -0.284 3.939 -1.145; C 1.796 2.211 -2.626; C 3.826 -0.575 -0.185; C 2.539 -1.341 2.497; C 3.896 1.374 2.184; C -1.836 -0.059 -0.150; C -0.502 0.073 -0.015; H 1.379 1.286 4.403; H -0.111 0.327 4.226; H -0.159 1.906 5.043; H 0.228 4.459 3.691; H 0.431 4.649 1.934; H 1.750 3.965 2.916; H -2.423 1.411 2.399; H -2.212 2.902 1.445; H -2.367 2.989 3.218; H 3.650 3.444 -0.388; H 2.552 4.366 0.670; H 2.775 4.851 -1.028; H -0.531 4.476 -0.216; H -1.160 3.336 -1.427; H -0.130 4.691 -1.937; H 2.075 3.062 -3.271; H 0.999 1.655 -3.138; H 2.672 1.550 -2.545; H 4.051 0.221 -0.912; H 3.290 -1.375 -0.717; H 4.786 -0.991 0.166; H 2.005 -2.180 2.030; H 3.511 -1.725 2.852; H 1.964 -1.017 3.378; H 3.385 1.775 3.073; H 4.156 2.222 1.534; H 4.838 0.910 2.523; H -2.769 0.463 0.043"}}}, "run_times": ["r²SCAN single point on a molecule, to choose its spin, in VASP, 7 runs (57 atoms): 90 to 376 s each on 16 vCPUs (AMD EPYC).", "rev-vdW-DF2 relaxation of a crystal and its cell in VASP, 4 runs (456 atoms): 10,318 to 15,854 s each on 32 vCPUs (AMD EPYC).", "single points on a crystal, up to r²SCAN+rVV10, in VASP (456 atoms): 7,213 s on 32 vCPUs (AMD EPYC).", "rev-vdW-DF2 single point on a molecule in its crystal's shape, in VASP (57 atoms): 286 s on 16 vCPUs (AMD EPYC).", "a search of a molecule's shapes, with the learned potential OrbMol-v2 (57 atoms): 438 s on 8 vCPUs (AMD EPYC).", "rev-vdW-DF2 relaxation of a molecule in VASP, 2 runs (57 atoms): 2,237 to 3,812 s each on 16 vCPUs (AMD EPYC).", "single points on a molecule, up to r²SCAN+rVV10, in VASP (57 atoms): 771 s on 16 vCPUs (AMD EPYC).", "single points on a molecule, up to PBE0, in VASP (57 atoms): 637 s on 16 vCPUs (AMD EPYC)."]}